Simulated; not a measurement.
{"formula": "Sc5Cu4Ga", "space_group": "P4/mmm", "property": "Bader charges", "method": {"name": "r²SCAN, with Bader's analysis of the density", "program": "our DFT code", "known_error": "In our tests on over 100 crystals, our DFT code's and VASP's mean charges of an element differed by 0.01 e in the median, and by about 0.3 e at most, in perchlorates, where our DFT code's match a calculation with all the electrons."}, "notes": ["A Bader charge is not an oxidation state: in a salt it's usually smaller, and in an alloy it also counts how the atoms share the space.", "Our own script averages the atoms' charges, and gives any maximum of the density on a bond between two like atoms of a non-metal or metalloid to those atoms.", "Electrons between the atoms, as in an electride, count as an atom's unless the density has a maximum there."], "values": {"mean_charges_e": {"Sc": 1.48, "Cu": -1.49, "Ga": -1.43}, "mean_basin_volumes_Å3": {"Sc": 11.7, "Cu": 22.4, "Ga": 25.0}}, "structure": {"cell": {"a": 3.245, "c": 16.434}, "sites": [["Sc", "1a", 0, 0, 0], ["Sc", "2g", 0, 0, 0.1971], ["Sc", "2g", 0, 0, 0.3932], ["Cu", "2h", 0.5, 0.5, 0.0972], ["Cu", "2h", 0.5, 0.5, 0.2964], ["Ga", "1d", 0.5, 0.5, 0.5]], "relaxed_in": "r²SCAN", "starting_structure": "a calculated one from the Alexandria database"}, "ground_state": {"method": "r²SCAN", "program": "our DFT code", "energy_above_hull_meV_per_atom": 10, "magnetic_order": "none"}, "run_times": {"this_property": ["Our DFT code, r²SCAN single point with Bader charges (10 atoms, 484 k-points): 23 s on 4 vCPUs (AMD EPYC)."]}}